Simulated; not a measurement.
{"formula": "BaMg2AgSi", "space_group": "I4mm", "property": "relaxed structure and formation energy", "method": {"name": "r²SCAN", "program": "dft", "known_error": "On alloys and other crystals with few anions or none in our tests, it missed measured formation enthalpies by 0.05 eV per atom and volumes by 1.5% on average. Its competing phases and elements may have used any of our builds. Put on one zero, their energies agreed within 0.13 meV per atom in nine of ten, but about one magnetic run in fifty ended in another state."}, "notes": ["A learned potential took the relaxation's first steps, and DFT finished it. No distortion of lower symmetry was looked for, except any that an order of spins or orbitals brings, so the crystal may be unstable against one.", "The hull is built from a list of measured and predicted phases of these elements, in the same method. Most of those were relaxed by a learned potential and then loosely by DFT, which in a few left the potential's cell as it was.", "In our tests the cohesive energies of 22 transition metals missed by 0.4 eV per atom on average, and a compound carries its elements' errors in proportion.", "The states at the Fermi level are averaged over about 0.1 eV.", "The formation energy is relative to bcc Ba, hcp Mg, fcc Ag and diamond Si.", "Our list of phases has no other structure of this formula, so none was compared."], "structure": {"cell": {"a": 4.575, "c": 12.062}, "sites": [["Ba", "2a", 0, 0, 0], ["Mg", "4b", 0, 0.5, 0.2378], ["Ag", "2a", 0, 0, 0.3869], ["Si", "2a", 0, 0, 0.6089]], "relaxed_in": "r²SCAN", "before_relaxation": {"source": "a calculated one from the Open Quantum Materials Database", "space_group": "I4mm", "cell": {"a": 4.589, "c": 12.025}, "sites": [["Ba", "2a", 0, 0, 0], ["Mg", "4b", 0, 0.5, 0.2371], ["Ag", "2a", 0, 0, 0.3845], ["Si", "2a", 0, 0, 0.6071]]}}, "values": {"formation_energy_eV_per_atom": -0.319, "energy_above_hull_meV_per_atom": 51, "cohesive_energy_eV_per_atom": 2.92, "band_gap_eV": 0.0, "states_at_fermi_level_per_eV_per_atom": 0.41, "unenhanced_sommerfeld_coefficient_mJ_per_K2_per_mol_of_atoms": 0.98, "density_g_per_cm3": 4.23, "volume_Å3_per_atom": 25.24, "magnetic_order": "none", "dimensions_of_bonding": 3, "is_polar": true, "nearest_neighbours_Å": {"Ag–Si": 2.68, "Mg–Si": 2.77, "Ba–Si": 3.49}, "neighbours": {"Ba": "4 Si at 3.49 Å, 4 Ag at 3.51 Å and 8 Mg (4 at 3.67 and 4 at 3.90 Å)", "Mg": "2 Si at 2.77 Å, 2 Ag at 2.91 Å, 4 Mg at 3.23 Å and 4 Ba (2 at 3.67 and 2 at 3.90 Å)", "Ag": "1 Si at 2.68 Å, 4 Mg at 2.91 Å and 4 Ba at 3.51 Å", "Si": "1 Ag at 2.68 Å, 4 Mg at 2.77 Å and 4 Ba at 3.49 Å"}, "lowest_mixture_of_other_formulas": [{"formula": "BaMgSi", "space_group": "P4/nmm", "share_of_atoms": 0.6, "formation_energy_eV_per_atom": -0.477, "structure_is_from": "the Materials Project"}, {"formula": "MgAg", "space_group": "Pm-3m", "share_of_atoms": 0.4, "formation_energy_eV_per_atom": -0.211, "structure_is_from": "the Materials Project"}], "energy_above_that_mixture_meV_per_atom": 51}, "notes_on_the_results": {"notes": ["No moments survive from a start with parallel spins. The first, coarse run had moments, which died in the relaxation."]}, "run_times": {"relaxation_and_ground_state": ["The learned potential PET-MAD, first guess at the structure, which DFT may not use (5 atoms): 15 s on 4 vCPUs (Intel Xeon).", "r²SCAN single point, 4 runs (5 atoms): from 5 s (243 k-points, light settings) to 14 s (800 k-points) on 4 vCPUs (AMD EPYC), summing to 36 s.", "r²SCAN relaxation (5 atoms, 288 k-points, spin-polarised, 5 steps): 21 s on 4 vCPUs (AMD EPYC).", "r²SCAN single point with band energies (5 atoms, 400 k-points, bands at 153 k-points): 15 s on 4 vCPUs (AMD EPYC).", "Together these used 5.8 vCPU-minutes."]}}